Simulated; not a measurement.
{"formula": "ZrRh2In2", "space_group": "P-3m1", "property": "relaxed structure and formation energy", "method": {"name": "r²SCAN", "program": "dft", "known_error": "On alloys and other crystals with few anions or none in our tests, it missed measured formation enthalpies by 0.05 eV per atom and volumes by 1.5% on average. Its competing phases and elements may have used any of our builds. Put on one zero, their energies agreed within 0.13 meV per atom in nine of ten, but about one magnetic run in fifty ended in another state."}, "notes": ["A learned potential took the relaxation's first steps, and DFT finished it. No distortion of lower symmetry was looked for, except any that an order of spins or orbitals brings, so the crystal may be unstable against one.", "The hull is built from a list of measured and predicted phases of these elements, in the same method. Most of those were relaxed by a learned potential and then loosely by DFT, which in a few left the potential's cell as it was.", "In our tests the cohesive energies of 22 transition metals missed by 0.4 eV per atom on average, and a compound carries its elements' errors in proportion.", "The states at the Fermi level are averaged over about 0.1 eV.", "The formation energy is relative to ω-Zr (lower in r²SCAN than its usual form), fcc Rh and tetragonal In.", "Our list of phases has no other structure of this formula, so none was compared."], "values": {"formation_energy_eV_per_atom": -0.634, "energy_above_hull_meV_per_atom": 74, "cohesive_energy_eV_per_atom": 4.91, "band_gap_eV": 0.0, "states_at_fermi_level_per_eV_per_atom": 0.65, "unenhanced_sommerfeld_coefficient_mJ_per_K2_per_mol_of_atoms": 1.54, "density_g_per_cm3": 8.98, "volume_Å3_per_atom": 19.48, "magnetic_order": "none", "dimensions_of_bonding": 3, "is_polar": false, "nearest_neighbours_Å": {"Rh–In": 2.73, "Zr–Rh": 2.73}, "neighbours": {"Zr": "6 Rh at 2.73 Å and 6 In at 3.26 Å", "Rh": "5 In (1 at 2.73, 1 at 2.82 and 3 at 2.83 Å), 3 Zr at 2.73 Å and 3 Rh at 3.10 Å", "In": "5 Rh (1 at 2.73, 1 at 2.82 and 3 at 2.83 Å), 3 In at 3.05 Å and 3 Zr at 3.26 Å"}, "lowest_mixture_of_other_formulas": [{"formula": "Rh2ZrIn", "space_group": "I4/mmm", "share_of_atoms": 0.6, "formation_energy_eV_per_atom": -0.85, "structure_is_from": "OQMD"}, {"formula": "RhIn3", "space_group": "P4_2/mnm", "share_of_atoms": 0.267, "formation_energy_eV_per_atom": -0.392, "structure_is_from": "the Materials Project"}, {"formula": "Zr3Rh2In3", "space_group": "P-62m", "share_of_atoms": 0.133, "formation_energy_eV_per_atom": -0.697, "structure_is_by_analogy": true}], "energy_above_that_mixture_meV_per_atom": 74}, "structure": {"cell": {"a": 4.503, "c": 5.548}, "sites": [["Zr", "1a", 0, 0, 0], ["Rh", "2d", "1/3", "2/3", 0.1523], ["In", "2d", "1/3", "2/3", 0.6446]], "relaxed_in": "r²SCAN", "before_relaxation": {"source": "a calculated one from the Alexandria database", "space_group": "P-3m1", "cell": {"a": 4.536, "c": 5.606}, "sites": [["Zr", "1a", 0, 0, 0], ["Rh", "2d", "1/3", "2/3", 0.1522], ["In", "2d", "1/3", "2/3", 0.6451]]}}, "notes_on_the_results": {"notes": ["No lower state came from starting with parallel or opposed spins."]}, "run_times": {"relaxation_and_ground_state": ["The learned potential PET-MAD, first guess at the structure, which DFT may not use (5 atoms): 12 s on 4 vCPUs (Intel Xeon).", "r²SCAN single point, 11 runs: from 5 s (5 atoms, 448 k-points, light settings) to 28 s (10 atoms, 243 k-points, spin-polarised, light settings) on 4 vCPUs, summing to 1.9 min.", "r²SCAN single point, 2 runs (10 atoms, spin-polarised, light settings): 9 s (256 k-points) and 13 s (224 k-points) on 16 vCPUs (AMD EPYC).", "r²SCAN relaxation (5 atoms, 448 k-points, 4 steps): 14 s on 4 vCPUs (Intel Xeon).", "r²SCAN single point with band energies (5 atoms, 525 k-points, bands at 231 k-points): 11 s on 4 vCPUs (AMD EPYC).", "Together these used 16 vCPU-minutes."]}}